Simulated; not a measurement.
{"formula": "BiO(NO3)", "space_group": "Pcca", "property": "lattice thermal conductivity", "of": {"temperature_K": 300}, "method": {"name": "the phonons' Boltzmann equation with three-phonon, four-phonon and isotope scattering, and wave-like tunnelling between branches, on forces from r²SCAN+rVV10", "program": "The DFT code, phono3py 4.13 and FourPhonon 1.3, with our own scripts for the force constants", "known_error": "In our tests near 300 K, some in PBEsol, crystals that were too anharmonic for this method or had imaginary modes came out at 0.3 to 4 times the measured value."}, "notes": ["The crystal is taken as perfectly ordered, and any mixing of its elements on one kind of site, as in a solid solution, would usually lower the conductivity, and greatly if their masses differ widely.", "An element's sites are numbered in the order in which the structure lists them.", "Wavevectors q are in the reciprocal axes of the conventional cell.", "The vibrations are calculated without spin–orbit coupling, which can shift them with such heavy atoms.", "The remaining notes are on the crystal's structure and ground state.", "Without spin–orbit coupling, a wide gap in r²SCAN+rVV10 of an oxide of Bi is typically within about 10% of the measured edge of absorption.", "With spin–orbit coupling a gap in r²SCAN+rVV10 is usually too narrow, so it needn't be nearer the real one than the gap without."], "caution": "Some of these results are doubtful; see the notes after them.", "structure": {"cell": {"a": 5.63, "b": 9.223, "c": 5.646}, "sites": [["Bi", "4c", 0, 0.1321, 0.25], ["N", "4c", 0, 0.6366, 0.25], ["O", "4c", 0, 0.5067, 0.25], ["O", "4d", 0.25, 0, 0.0141], ["O", "8f", 0.1351, 0.2896, 0.8878]], "relaxed_in": "r²SCAN+rVV10", "starting_structure": "a guess, made by putting other elements into another crystal's structure, and relaxing or resizing it with learned potentials"}, "values": {"conductivity_W_per_m_K": null}, "ground_state": {"method": "r²SCAN+rVV10", "program": "dft", "energy_above_hull_meV_per_atom": 0, "magnetic_order": "none"}, "notes_on_the_results": {"notes": ["The conductivity isn't settled, since the calculation gives its phonons a mean width of 28.2% of their frequencies, counting none as over 100%, which is too wide for the method, whose limit is 8%. That width may be the method's error, since the crystal has stiff bonds, with phonons up to 1640 cm⁻¹, and where such bonds swing, as in a molecular ion, this method can overstate four-phonon scattering. Without four-phonon scattering, whose calculated rates are unsure once they are so high, the mean width would be 6.2%. The fitted force constants give no imaginary phonon.", "Much of the heat would pass by tunnelling between modes, which this method overestimates in a crystal of weakly bound layers, chains or molecules. The solution itself came to 1.18 W/(m K), as a mean over directions. That and the figures below may be far off, and count as no values. In our tests, crystals that were too anharmonic mostly came out at 0.4 to 0.9 times their measured conductivities, but CuI at 4 times. The force constants were fitted to the forces in 58 randomly displaced supercells, with Born charges found by perturbation theory with r²SCAN.", "By direction, the solution came to 1.31 W/(m K) along a, 0.82 along b and 1.40 along c. The lowest isn't settled, since much of it is tunnelling between modes, which this method overestimates across weakly bound layers or chains.", "The heat capacity is 2.35 MJ/(m³ K). In displacements as large as classical thermal motion's, the cubic forces are 12% of the harmonic ones. The strongest bonds set that figure, which says little of a loosely held atom. Over all the modes, most of which carry little heat, the phonons' widths are on average 28.2% of their frequencies, and would be 6.2% without four-phonon scattering. Four-phonon collisions make 32% of the scattering of those that carry the heat.", "Half of the heat is carried by phonons below 143 cm⁻¹, and nine tenths below 413, in a spectrum that reaches 1640 and whose widest gap runs from 1236 to 1545. Half is carried by free paths of over 0.75 nm, in modes that hold 4.4% of the heat capacity. Half is carried by phonons that are faster than 2.0 km/s, and half by those that live longer than 0.27 ps. These medians follow whichever modes still carry the heat, so more scattering can raise them.", "By frequency, in steps of 50 cm⁻¹ from zero, the shares of the heat are 33, 5, 13, 5, 2, 11, 10, 9, 5 and 5%, with 1% above 500. By branch, counted from the lowest at each wavevector, the first 6 carry 14, 17, 3, 0, 0 and 0%, and the other 66 together 66%.", "These are the 8 modes with the largest shares of the heat on this mesh of 245 wavevectors, each with its number of equivalent wavevectors, its frequency, speed and lifetime, and their joint share: branch 2 at q = (0, 1/5, 1/7), ×4, 24 cm⁻¹, 2.0 km/s, 7.5 ps, 2.9%; branch 1 at q = (1/7, 0, 1/7), ×4, 27 cm⁻¹, 2.2 km/s, 5.2 ps, 2.5%; branch 2 at q = (0, 0, 1/7), ×2, 18 cm⁻¹, 2.1 km/s, 9.0 ps, 2.4%; branch 2 at q = (0, 1/5, 0), ×2, 16 cm⁻¹, 1.9 km/s, 14 ps, 2.3%; branch 42 at q = (0, 1/5, 1/7), ×4, 354 cm⁻¹, 14 km/s, 0.23 ps, 2.2%; branch 2 at q = (1/7, 0, 0), ×2, 19 cm⁻¹, 2.2 km/s, 7.3 ps, 2.1%; branch 1 at q = (1/7, 0, 0), ×2, 18 cm⁻¹, 2.1 km/s, 7.7 ps, 2.0%; branch 1 at q = (1/7, 1/5, 1/7), ×8, 27 cm⁻¹, 1.5 km/s, 4.0 ps, 1.6%. The modes nearest Γ also stand for the longer waves that the mesh misses, so their shares, and those of the lowest frequencies, depend on the mesh. The four-phonon rates are sampled at random, so the lifetime and share of a mode that is scattered mostly that way can be far off.", "It would be 54% higher without four-phonon scattering, the same with one isotope of each element, and the same by relaxation times, which treat every collision as resisting the flow. Tunnelling between modes gives 68% of it, or 0.80 W/(m K), which is left out of the shares of the heat above. Our own correction for the longest sound waves, which phono3py's mesh samples poorly, gives 3% of the conductivity. In grains of 100 nm, whose walls scatter every phonon, it is 1.16 W/(m K), or 98% as much. That includes 0.80 W/(m K) of tunnelling, which was calculated again with the walls' scattering added to the modes' widths. Of the heat in those grains, tunnelling aside, half is carried below 151 cm⁻¹ and nine tenths below 418, and the lowest three branches carry 32%. Tunnelling isn't calculated again for the mean values without four-phonon scattering and with one isotope of each element, but is held at 0.80 W/(m K).", "By the fitted force constants, the lowest optical mode at Γ is 46 cm⁻¹, with 82% of its kinetic energy on O (47% on O1 and 34% on O3) and 12% on N; and the lowest mode of the waves that double the cell, at q = (0, 1/2, 0), is 21 cm⁻¹, moving the atoms mostly along c, with 76% of its kinetic energy on Bi and 20% on O (15% on O3). Under 40 cm⁻¹ the fit can be off by tens of cm⁻¹, and can hide a weak instability. A mode can be low because its atoms are heavy, so these shares needn't show which atom is held most loosely.", "At 300 K its phonons are strongly damped. Heat then also shifts their frequencies, which is left out, and can change the value by a third or more. The widths and the four-phonon share may be too high, and the conductivity too low, since the crystal has stiff bonds, with phonons up to 1640 cm⁻¹, and where such bonds swing, as in a molecular ion, this method can overstate four-phonon scattering.", "A separate calculation of its harmonic spectrum, by frozen waves, found no imaginary mode at its own wavevectors."]}, "run_times": {"this_property": ["Drawing of randomly displaced supercells: 2 s on 4 vCPUs (AMD EPYC).", "r²SCAN+rVV10 single point, 62 runs: from 8 s (72 atoms, 4 k-points) to 28 s (120 atoms, 6 k-points) on 16 vCPUs (AMD EPYC), summing to 18 min.", "r²SCAN DFPT permittivity and Born charges with their ground state (24 atoms, 36 k-points, further k-points of its own for the field's response): 15 s on 16 vCPUs (AMD EPYC).", "phono3py and FourPhonon, phonon Boltzmann transport with three-phonon scattering and randomly sampled four-phonon processes, after a fit of force constants to given forces (24 atoms, 245 three-phonon q-points): 5.5 min on 16 vCPUs (AMD EPYC).", "Together these used 6.3 vCPU-hours."]}}